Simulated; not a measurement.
{"film": "amorphous In–Ga–Zn oxide (In:Ga:Zn = 2:1:1)", "defect": "one H in an oxygen vacancy", "method": "Plane-wave PAW DFT in VASP 6.6.1, with the potentials In_d, Ga_d_GW, Zn, O and H, at 450 eV, in a periodic amorphous cell of about 72 metal atoms, made self-consistent at the one k-point (¼, ¼, ¼). Each run begins with a rough one in PBEsol, which in a charged cell gives a BRMIX warning, as it starts from neutral atoms. Every run is a single point at a structure that r²SCAN relaxed in our DFT code, in a cell that a learned potential had quenched. A defect's structure is a minimum from a search about one site. It needn't be the lowest there, nor its charge the stable one. The cell has one defect for about 100 O, and a uniform background cancels any charge. Its O are matched to the perfect film's by the least movement, which also names any vacant site, and a distance from the defect is from the nearest of that site and its H. r²SCAN and LAK are meta-GGAs, and HSE06 is a screened hybrid. A quadrupole coupling, as NMR sees it, is C_Q = eQV_zz/h, where V_zz is the largest principal value in size of the electric field gradient at the nucleus, with the atoms at rest and no spin. η is that tensor's asymmetry, from 0 to 1, and near 1 the sign of C_Q means little. Q is 2.85783 for ²H, −25.58 for ¹⁷O, 772 for ¹¹⁵In, 107 for ⁷¹Ga and 122 for ⁶⁷Zn, in mb (Pyykkö, Mol. Phys. 116, 1328, 2018), the last good to 8%. The cores are frozen, so their polarisation is left out. The atoms described are any H, any hydroxyl's O, the nearest metal to any H on metal and, where electrons are trapped, the nearby metal or pair of metals whose spheres gain most s electrons in r²SCAN. Beside an H, those must also match the metals that hold the electrons in our DFT code. If that leaves no O or no metal, the most changed one is added, which is that within 4 Å whose 1s level the defect moves most, up or down. In, Ga and Zn count as bonded to O within 2.65, 2.35 and 2.5 Å, and to H within 2.45, 2.2 and 2.25, and H to O within 1.3.", "film's_making": "The film is modelled by 8 cubic, periodic and stoichiometric cells of 171 atoms, with no surface and no hydrogen of their own. A learned potential cooled each from a melt, at 10 K/ps from 1,900 to 700 K, at no pressure. r²SCAN relaxed the cells to zero pressure, though a cube keeps a shear stress of about 1 GPa, and aged them: it put a vacancy (neutral, and +2) or a proton at each O, or a hydride beside each metal atom, relaxed, undid that and relaxed again, and kept any form that was over 0.04 eV lower with no O–O or metal–metal bond. A wider search can still find lower ones. A sputtered or ALD film isn't made so, and its structure may differ.", "known_errors": "Against PySCF's r²SCAN with all electrons in 11 small molecules, the gradients at In, Ga and Zn were on average 10 to 12% too small with the usual potentials, and 2 to 4% with semicore ones, which free the next s and p shells. With either they were about 4% too small at O, and 3% too large at H. In four cells of amorphous InGaZnO₄, semicore potentials raised In's by 10%, Ga's by 9% and Zn's by 4%. No value here is corrected for that. In five defects' cells with the usual potentials, a cutoff of 600 eV or four k-points moved an element's in r²SCAN by under 1% on average. No larger cell was tried, and no second code has repeated a film.", "lab_check": "Against seven measured couplings of Zn, Ga and O in crystalline oxides and hydroxides, r²SCAN's median miss was 20%, which misses our bar of 15%, LAK's 20% and HSE06's 18%. r²SCAN's were 20 to 26% too small at three Ga, 43% at the one Zn, and up to 17% too large at three O. With semicore potentials, which we tried afterwards, its median miss was 18%. We found none at In or H, or in a film.", "series": "Quadrupole couplings: single H atoms in oxygen vacancies in amorphous In–Ga–Zn oxide (In:Ga:Zn = 2:1:1)", "cell": {"name": "cell 1, site 106", "atoms_with_no_defect": "In36 Ga18 Zn18 O99", "side_Å": 13.07, "film's_density_g/cm³": 6.1}, "charge": "+1", "hydrogen_is": "H on metal", "metals_about_the_vacant_site_in_the_perfect_film": "In4", "atoms_within_4_Å_of_the_defect_or_described_below,_by_their_numbers_in_this_cell,_xyz_in_Å": "the vacant site: 0.17 -0.18 -0.29; H 170: 0.00 0.00 0.00; In 29: 0.50 1.80 -0.22; In 5: -1.99 -0.89 -0.13; In 23: 1.21 -1.98 1.04; O 93: 2.06 -1.73 -1.05; In 7: 1.45 -0.59 -2.61; O 151: -0.95 -2.17 1.36; O 157: 1.94 1.39 -1.97; O 111: -1.34 -2.37 -1.48; O 97: -0.51 2.47 1.50; O 102: -2.51 0.37 -1.81; O 83: -0.71 2.61 -1.65; O 104: -0.40 -0.51 -3.56; O 115: 0.75 -1.09 3.16; O 130: 2.26 2.71 0.38; In 30: -1.25 1.38 -3.20; Zn 65: -1.18 -1.36 3.16; O 110: -3.55 0.26 0.74; O 86: 3.25 -1.79 1.23; Ga 46: -1.38 1.98 3.05; Ga 41: 3.94 -1.19 -0.51; O 161: 1.13 -3.97 0.28; Zn 56: -1.87 -1.83 -3.28", "nuclei": [{"nucleus": "²H of atom 170", "is": "an H on metal", "neighbours_(and_how_many_O_each_metal_has)": "In at 1.88 Å (4 O), In at 2.19 Å (5 O); nearest O at 2.73 and 2.89 Å", "C_Q_MHz": {"r²SCAN": 0.042, "LAK": 0.044, "HSE06": 0.043}, "η": {"r²SCAN": 0.36, "LAK": 0.35, "HSE06": 0.38}}, {"nucleus": "¹⁷O of atom 93", "is": "the most changed O within 4 Å", "neighbours_(and_how_many_O_each_metal_has)": "Ga at 2.03 Å (5 O), In at 2.03 Å (4 O), In at 2.27 Å (5 O), In at 2.28 Å (5 O)", "from_the_defect_Å": 2.56, "in_the_perfect_film": "Ga at 1.96 Å (5 O), In at 2.03 Å (5 O), In at 2.18 Å (5 O), In at 2.35 Å (6 O)", "moved_from_there_Å": 0.26, "in_the_perfect_film_in_r²SCAN": {"C_Q_MHz": 3.66, "η": 0.41}, "C_Q_MHz": {"r²SCAN": -2.16, "LAK": -2.01, "HSE06": -2.3}, "η": {"r²SCAN": 0.46, "LAK": 0.44, "HSE06": 0.44}}, {"nucleus": "¹¹⁵In of atom 29", "is": "the nearest metal to an H on metal", "neighbours": "O at 2.05, 2.07, 2.11 and 2.31 Å; H at 1.88 Å; nearest metal Ga at 3.12 Å", "from_the_defect_Å": 1.88, "in_the_perfect_film": "O at 2.06, 2.07, 2.10, 2.10 and 2.31 Å; nearest metal Ga at 3.11 Å", "moved_from_there_Å": 0.11, "in_the_perfect_film_in_r²SCAN": {"C_Q_MHz": -161, "η": 0.3}, "C_Q_MHz": {"r²SCAN": -136, "LAK": -134, "HSE06": -144}, "η": {"r²SCAN": 0.71, "LAK": 0.71, "HSE06": 0.71}}], "other_atoms_within_4_Å": {"columns": "the atom (and its neighbours), its distance from the defect in Å, C_Q in MHz in the perfect film in r²SCAN, the same here in r²SCAN, LAK and HSE06, and η here in r²SCAN", "rows": ["In 5 (5 O and 1 H, was 6 O) 2.19 -175 282 282 301 0.71", "In 23 (5 O, was 6 O) 2.47 224 344 340 363 0.74", "In 7 (4 O, was 5 O) 2.68 -232 -267 -265 -282 0.25", "O 151 (In3Zn) 2.73 2.44 2.86 2.80 2.98 0.74", "O 157 (In3Ga) 2.90 2.78 2.55 2.43 2.68 0.70", "O 111 (InGaZn) 2.92 2.20 2.35 2.14 2.50 0.65", "O 97 (In2Ga) 2.94 6.00 5.92 5.50 6.17 0.52", "O 102 (In3) 3.12 4.55 4.79 4.38 5.06 0.34", "O 83 (In2Zn) 3.17 4.77 5.05 4.65 5.31 0.34", "O 104 (In2Zn) 3.34 -2.66 -3.37 -3.28 -3.48 0.94", "O 115 (In3Zn) 3.42 -3.45 -3.97 -3.85 -4.12 0.41", "O 130 (In2Ga) 3.55 4.89 4.72 4.40 4.95 0.36", "In 30 (5 O) 3.59 172 173 170 182 0.54", "Zn 65 (4 O) 3.64 -12.9 -15.2 -15.5 -15.7 0.72", "O 110 (In2Zn2) 3.64 -3.09 -3.06 -2.85 -3.19 0.39", "O 86 (In2Ga) 3.79 4.16 3.63 3.28 3.85 0.45", "Ga 46 (4 O) 3.89 21.1 21.1 21.0 21.7 0.07", "Ga 41 (5 O) 3.91 7.2 9.7 9.8 10.1 0.56", "O 161 (In3) 3.95 -5.16 -5.13 -4.74 -5.43 0.80", "Zn 56 (4 O) 3.98 17.2 18.4 18.6 18.6 0.65"]}, "run_times": ["r²SCAN ground state, with core levels and field gradients, in VASP, 2 runs (171 atoms): 657 to 668 s each on 16 vCPUs (AMD EPYC, Intel Xeon).", "LAK ground state, with core levels and field gradients, in VASP (171 atoms): 909 s on 16 vCPUs (AMD EPYC).", "HSE06 ground state, with core levels and field gradients, in VASP (171 atoms): 3,327 s on 16 vCPUs (Intel Xeon)."]}